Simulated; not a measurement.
{"formula": "MnGa2F6", "space_group": "C2/c", "property": "surface energy and band edges", "of": {"face": "(0 1 0)", "termination": "2 F, with 2 F at 0.59 Å and 2 Ga at 1.03 Å beneath it as cut"}, "method": {"name": "r²SCAN+U (U = 1.7 eV on Mn) on a slab, with HSE06 for the band edges that are marked so", "program": "dft", "known_error": "Magnets with a gap are untested, and on ten faces of other crystals ionisation energies were on average 0.8 eV too low in r²SCAN and 0.4 eV off in HSE06, and up to 1.7 and 1.1 too low. No slab in those tests had a U."}, "notes": ["The slab was started in the crystal's magnetic order, and no other was tried at the face.", "The band edges are the crystal's own, and leave out the face's states in the gap.", "The moments are sizes, for each element's outermost atoms, however deep those lie. Each is within a sphere whose radius is about 0.4 of its atom's shortest bond, so a change in that bond at the face changes the value by that alone.", "The cut breaks 5.9 Ga–F (1.83 Å) bonds per nm², for the two new faces together.", "With a U, the d or f electrons at a face may have several states, and no other was sought.", "The slab is bare and stoichiometric. A learned potential (PET-OMat) chose its cut and starting positions, from which r²SCAN+U relaxed it, with its middle held. A reconstruction may have been missed.", "The remaining notes are on the crystal's structure and ground state.", "In our tests on five chlorides and bromides, the gap in r²SCAN with a U was up to 1.5 eV too narrow. We have tested no fluoride, whose gap may be several eV too narrow.", "r²SCAN+U can choose the wrong magnetic order, or give one to a crystal that really has none."], "caution": "Some of these results are doubtful; see the notes after them.", "structure": {"cell": {"a": 10.929, "b": 7.982, "c": 6.862, "beta": 116.13}, "sites": [["Mn", "4e", 0, 0.2355, 0.25], ["Ga", "8f", 0.2125, 0.1708, 0.8358], ["F", "8f", 0.0713, 0.2527, 0.5903], ["F", "8f", 0.1428, 0.0415, 0.3032], ["F", "8f", 0.1608, 0.3851, 0.2614]], "relaxed_in": "r²SCAN+U (U = 1.7 eV on Mn)", "starting_structure": "a calculated one from the Alexandria database", "slab": {"atoms": 108, "thickness_A": 23.9, "surface_cell": {"a": 6.86, "b": 10.02, "gamma": 101.8}}}, "values": {"surface_energy_J_per_m2": 0.4, "ionisation_energy_eV": 7.23, "electron_affinity_eV": 2.93, "ionisation_energy_hse06_eV": 7.95, "electron_affinity_hse06_eV": 2.57, "gap_at_face_eV": 3.79, "filled_surface_states_above_valence_top_eV": 0.36, "empty_surface_states_below_conduction_bottom_eV": 0.15, "tensile_surface_stress_averaged_over_directions_N_per_m": 0.0, "outer_atoms_move_out_from_slab_middle_A": {"F": -0.85}, "moment_within_spheres_of_topmost_atoms_μB": {"Mn": 4.23}, "their_moment_within_spheres_in_the_crystal_μB": {"Mn": 4.26}}, "ground_state": {"method": "r²SCAN+U", "program": "dft", "energy_above_hull_meV_per_atom": 30, "magnetic_order": "antiferromagnetic"}, "notes_on_the_results": {"notes": ["Relaxing forms new Ga–F bonds of 1.92 Å in place of severed ones.", "It moves F atoms by up to 1.1 Å, so the values are of a face that has rearranged, and may no longer end as it was cut.", "Another cut of this face gives 0.46 J/m²."]}, "run_times": {"this_property": ["The learned potential PET-OMat, first guess at the structure, which DFT may not use (36 atoms): 10 s on 4 vCPUs (AMD EPYC).", "The learned potential PET-OMat, screening and relaxations of candidate slabs, 5 runs: from 8 s (at most 96 atoms) to 11 min (at most 200 atoms, 10 faces) on 16 vCPUs, summing to 20 min.", "r²SCAN+U relaxation in a fixed cell (72 atoms, 6 k-points, spin-polarised, cell with vacuum, 9 steps): 2.7 min on 16 vCPUs (Intel Xeon).", "r²SCAN+U single point, 3 runs (spin-polarised): from 19 s (36 atoms, 24 k-points) to 45 s (72 atoms, 6 k-points, cell with vacuum) on 16 vCPUs (AMD EPYC), summing to 86 s.", "r²SCAN+U single point (36 atoms, 20 k-points, spin-polarised): 40 s on 4 vCPUs (Intel Xeon 6975P-C).", "r²SCAN+U relaxation in a fixed cell, 7 runs (spin-polarised, cell with vacuum): from 1.7 min (108 atoms, 4 k-points, 6 steps) to 13 min (144 atoms, 4 k-points, 12 steps) on 16 vCPUs, summing to 39 min.", "r²SCAN+U relaxation in a fixed cell, 2 runs (spin-polarised, cell with vacuum): 6 s (72 atoms, 6 k-points, 6 steps) and 9 s (108 atoms, 4 k-points, 9 steps) on one H100 GPU.", "r²SCAN+U single point, 13 runs (spin-polarised, cell with vacuum): from 17 s (72 atoms, 4 k-points) to 4.0 min (108 atoms, 6 k-points) on 16 vCPUs, summing to 20 min.", "r²SCAN+U single point (72 atoms, 6 k-points, spin-polarised, cell with vacuum): 92 s on 4 vCPUs (AMD EPYC 9R45).", "r²SCAN+U single point with band energies, 7 runs (spin-polarised): from 9 s (36 atoms, 12 k-points, bands at 1 k-point) to 9.5 min (144 atoms, 4 k-points, bands at 14 k-points, cell with vacuum) on 16 vCPUs (Intel Xeon), summing to 35 min.", "HSE06 single point with band energies (36 atoms, 12 k-points, bands at 2 k-points, spin-polarised): 1.7 min on 16 vCPUs (Intel Xeon).", "HSE06 single point, 4 runs (spin-polarised, cell with vacuum): from 3.4 min (72 atoms, 2 k-points) to 13 min (108 atoms, 4 k-points) on 16 vCPUs (Intel Xeon), summing to 27 min.", "Together these used 39 vCPU-hours and 15 s of an H100.", "These runs were for 5 cuts of its faces together."]}}